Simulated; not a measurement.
{"formula": "Sc2Au", "space_group": "P-62m", "property": "electric field gradients and quadrupole couplings", "method": {"name": "r²SCAN", "program": "dft", "known_error": "These runs use's own PAW data, which differ from the ground state's."}, "notes": ["The gradients are for atoms at rest. Vzz is the tensor's principal value of largest size. A coupling is the size of eQVzz/h, for the isotope's tabulated quadrupole moment Q (Stone, IAEA, INDC(NDS)-0833, 2021). A site's number counts its element's sites in the structure's order.", "Spin–orbit coupling is left out, which can move the gradients at and beside Au. In our tests it moved some heavy elements' by next to nothing, and Bi's in Bi₂Se₃ by over half."], "caution": "Some of these results are doubtful; see the notes after them.", "values": {"sites": {"Sc1": {"Vzz_1e21_V_per_m2": -1.83, "asymmetry": 0.75, "isotope": "45Sc", "quadrupole_coupling_size_MHz": 9.76, "highest_NQR_line_MHz": 1.97}, "Sc2": {"Vzz_1e21_V_per_m2": -1.04, "asymmetry": 0.32, "isotope": "45Sc", "quadrupole_coupling_size_MHz": 5.56, "highest_NQR_line_MHz": 1.18}, "Au1": {"Vzz_1e21_V_per_m2": -22.6, "asymmetry": 0.0, "Vzz_axis": "along c", "isotope": "197Au", "quadrupole_coupling_size_MHz": 300, "highest_NQR_line_MHz": 150}, "Au2": {"Vzz_1e21_V_per_m2": -30.3, "asymmetry": 0.0, "Vzz_axis": "along c", "isotope": "197Au", "quadrupole_coupling_size_MHz": 401, "highest_NQR_line_MHz": 200}}}, "structure": {"cell": {"a": 6.993, "c": 4.584}, "sites": [["Sc", "3f", 0.4106, 0, 0], ["Sc", "3g", 0.7427, 0, 0.5], ["Au", "1a", 0, 0, 0], ["Au", "2d", "1/3", "2/3", 0.5]], "relaxed_in": "r²SCAN", "starting_structure": "a calculated one from the Alexandria database"}, "ground_state": {"method": "r²SCAN", "program": "dft", "energy_above_hull_meV_per_atom": 68, "magnetic_order": "none"}, "notes_on_the_results": {"notes": ["By Löwdin's projections in the DFT code, Au1's d orbitals hold 9.49 electrons, and dxy + dx²−y² − (dxz + dyz)/2 − dz² is +0.02, with z along the axis of Vzz; Au2's d orbitals hold 9.51 electrons, and dxy + dx²−y² − (dxz + dyz)/2 − dz² is −0.02, with z along the axis of Vzz. These counts move charge from anions to cations, so they compare only between sites with like neighbours, and to about 0.03 electron. A positive imbalance makes Vzz more positive, but uneven p orbitals, which aren't counted, often outweigh it.", "The gradient at Au1 and Au2 is less sure than the known error says. Those of linear gold(I) were 11 to 38% too small, and those of square-planar gold(III) up to 1.9 mm/s off, most of all where the measured one is near zero.", "At Sc1 and Sc2, a coarser mesh of k-points may change the gradient by up to a quarter, or by 0.04 × 10²¹ V/m² where it is small.", "The remaining notes are on the crystal's structure and ground state.", "The crystal lies 68 meV per atom above another structure of this formula, one from the Materials Project in space group Pnma."]}, "run_times": {"this_property": ["r²SCAN single point with electric field gradients (9 atoms, 2,592 k-points): 2.6 min on 4 vCPUs (Intel Xeon).", "r²SCAN single point with electric field gradients on a coarser k-mesh as a check (9 atoms, 1,134 k-points): 65 s on 4 vCPUs (Intel Xeon).", "r²SCAN single point (9 atoms, 539 k-points): 56 s on 4 vCPUs (Intel Xeon).", "Together these used 18 vCPU-minutes."]}}